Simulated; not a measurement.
{"formula": "Ta2V2AuC3", "space_group": "P6_3/mmc", "property": "Bader charges", "method": {"name": "r²SCAN, with Bader's analysis of the density", "program": "our DFT code", "known_error": "In our tests on over 100 crystals, our DFT code's and VASP's mean charges of an element differed by 0.01 e in the median, and by about 0.3 e at most, in perchlorates, where our DFT code's match a calculation with all the electrons."}, "notes": ["A Bader charge is not an oxidation state: in a salt it's usually smaller, and in an alloy it also counts how the atoms share the space.", "Our own script averages the atoms' charges, and gives any maximum of the density on a bond between two like atoms of a non-metal or metalloid to those atoms.", "Electrons between the atoms, as in an electride, count as an atom's unless the density has a maximum there.", "The values leave out spin–orbit coupling.", "The remaining notes are on the crystal's structure and ground state.", "r²SCAN can give a metal moments that are too large, or that the real one lacks, and can choose the wrong order."], "caution": "The crystal's structure or ground state is in some doubt; see the notes after the results.", "structure": {"cell": {"a": 3.062, "c": 23.515}, "sites": [["Ta", "4f", "1/3", "2/3", 0.0572], ["V", "4e", 0, 0, 0.1564], ["Au", "2c", "1/3", "2/3", 0.25], ["C", "2a", 0, 0, 0], ["C", "4f", "1/3", "2/3", 0.6139]], "relaxed_in": "r²SCAN", "starting_structure": "a calculated one, made by putting other elements into a structure from the Materials Project or the Crystallography Open Database and relaxing it with the learned potential PET-OMat"}, "values": {"mean_charges_e": {"Ta": 1.95, "V": 1.37, "Au": -0.88, "C": -1.92}, "mean_basin_volumes_Å3": {"Ta": 10.5, "V": 9.3, "Au": 22.1, "C": 11.2}}, "ground_state": {"method": "r²SCAN", "program": "our DFT code", "energy_above_hull_meV_per_atom": 40, "magnetic_order": "antiferromagnetic", "kind_of_order_is_decided_in_this_method": false}, "notes_on_the_results": {"notes": ["The remaining notes are on the crystal's structure and ground state.", "The magnetic order is undecided, since the lowest states are too close to rank with confidence."]}, "run_times": {"this_property": ["Our DFT code, r²SCAN single point with Bader charges (32 atoms, 384 k-points, spin-polarised): 1.9 min on 16 vCPUs (AMD EPYC)."]}}